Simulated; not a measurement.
{"formula": "C14H18BrF2NO3", "space_group": "P2_1", "property": "electric field gradients and quadrupole couplings", "method": {"name": "r²SCAN+rVV10", "program": "dft", "known_error": "In our tests on 74 crystals, 83 quadrupole couplings of various elements lay typically 10% from the measured ones, and within 25% four times in five, though small ones can be far off."}, "notes": ["The gradients are for atoms at rest. Vzz is the tensor's principal value of largest size. A coupling is the size of eQVzz/h, for the isotope's tabulated quadrupole moment Q (Stone, IAEA, INDC(NDS)-0833, 2021). A site's number counts its element's sites in the structure's order.", "Our tests had no ²H, and no ¹⁴N in a molecule. Where water or a CH₃, NH₃ or NH₄ group turns, a measured coupling is an average, and can be far smaller.", "The remaining notes are on the crystal's structure and ground state.", "In a crystal of molecules, the gap in r²SCAN+rVV10 was typically 35 to 45% narrower than by G₀W₀ in our tests."], "caution": "Some of these results are doubtful; see the notes after them.", "values": {"sites": {"C1": {"Vzz_1e21_V_per_m2": 4.18, "asymmetry": 0.81}, "C2": {"Vzz_1e21_V_per_m2": 4.27, "asymmetry": 0.62}, "C3": {"Vzz_1e21_V_per_m2": 4.82, "asymmetry": 0.03}, "C4": {"Vzz_1e21_V_per_m2": 0.62, "asymmetry": 0.13}, "C5": {"Vzz_1e21_V_per_m2": -2.34, "asymmetry": 0.94}, "C6": {"Vzz_1e21_V_per_m2": 2.18, "asymmetry": 0.23}, "C7": {"Vzz_1e21_V_per_m2": -2.17, "asymmetry": 0.72}, "C8": {"Vzz_1e21_V_per_m2": 0.67, "asymmetry": 0.68}, "C9": {"Vzz_1e21_V_per_m2": 0.82, "asymmetry": 0.74}, "C10": {"Vzz_1e21_V_per_m2": 2.29, "asymmetry": 0.24}, "C11": {"Vzz_1e21_V_per_m2": 2.95, "asymmetry": 0.95}, "C12": {"Vzz_1e21_V_per_m2": 2.75, "asymmetry": 0.37}, "C13": {"Vzz_1e21_V_per_m2": 4.72, "asymmetry": 0.09}, "C14": {"Vzz_1e21_V_per_m2": 0.79, "asymmetry": 0.09}, "H1": {"Vzz_1e21_V_per_m2": 2.78, "asymmetry": 0.03, "isotope": "2H", "quadrupole_coupling_size_MHz": 0.192, "highest_NQR_line_MHz": 0.145}, "H2": {"Vzz_1e21_V_per_m2": 2.8, "asymmetry": 0.03, "isotope": "2H", "quadrupole_coupling_size_MHz": 0.194, "highest_NQR_line_MHz": 0.147}, "H3": {"Vzz_1e21_V_per_m2": 2.85, "asymmetry": 0.08, "isotope": "2H", "quadrupole_coupling_size_MHz": 0.197, "highest_NQR_line_MHz": 0.151}, "H4": {"Vzz_1e21_V_per_m2": 2.81, "asymmetry": 0.03, "isotope": "2H", "quadrupole_coupling_size_MHz": 0.194, "highest_NQR_line_MHz": 0.147}, "H5": {"Vzz_1e21_V_per_m2": 2.7, "asymmetry": 0.05, "isotope": "2H", "quadrupole_coupling_size_MHz": 0.187, "highest_NQR_line_MHz": 0.142}, "H6": {"Vzz_1e21_V_per_m2": 2.83, "asymmetry": 0.03, "isotope": "2H", "quadrupole_coupling_size_MHz": 0.196, "highest_NQR_line_MHz": 0.148}, "H7": {"Vzz_1e21_V_per_m2": 2.83, "asymmetry": 0.03, "isotope": "2H", "quadrupole_coupling_size_MHz": 0.196, "highest_NQR_line_MHz": 0.148}, "H8": {"Vzz_1e21_V_per_m2": 2.81, "asymmetry": 0.03, "isotope": "2H", "quadrupole_coupling_size_MHz": 0.194, "highest_NQR_line_MHz": 0.147}, "H9": {"Vzz_1e21_V_per_m2": 2.83, "asymmetry": 0.03, "isotope": "2H", "quadrupole_coupling_size_MHz": 0.196, "highest_NQR_line_MHz": 0.148}, "H10": {"Vzz_1e21_V_per_m2": 2.81, "asymmetry": 0.03, "isotope": "2H", "quadrupole_coupling_size_MHz": 0.194, "highest_NQR_line_MHz": 0.147}, "H11": {"Vzz_1e21_V_per_m2": 2.79, "asymmetry": 0.03, "isotope": "2H", "quadrupole_coupling_size_MHz": 0.193, "highest_NQR_line_MHz": 0.146}, "H12": {"Vzz_1e21_V_per_m2": 2.84, "asymmetry": 0.03, "isotope": "2H", "quadrupole_coupling_size_MHz": 0.196, "highest_NQR_line_MHz": 0.149}, "H13": {"Vzz_1e21_V_per_m2": 2.88, "asymmetry": 0.07, "isotope": "2H", "quadrupole_coupling_size_MHz": 0.199, "highest_NQR_line_MHz": 0.153}, "H14": {"Vzz_1e21_V_per_m2": 2.67, "asymmetry": 0.09, "isotope": "2H", "quadrupole_coupling_size_MHz": 0.185, "highest_NQR_line_MHz": 0.143}, "H15": {"Vzz_1e21_V_per_m2": 2.6, "asymmetry": 0.07, "isotope": "2H", "quadrupole_coupling_size_MHz": 0.179, "highest_NQR_line_MHz": 0.138}, "H16": {"Vzz_1e21_V_per_m2": 2.81, "asymmetry": 0.03, "isotope": "2H", "quadrupole_coupling_size_MHz": 0.195, "highest_NQR_line_MHz": 0.148}, "H17": {"Vzz_1e21_V_per_m2": 2.81, "asymmetry": 0.03, "isotope": "2H", "quadrupole_coupling_size_MHz": 0.194, "highest_NQR_line_MHz": 0.147}, "H18": {"Vzz_1e21_V_per_m2": 3.22, "asymmetry": 0.2, "isotope": "2H", "quadrupole_coupling_size_MHz": 0.223, "highest_NQR_line_MHz": 0.178}, "O1": {"Vzz_1e21_V_per_m2": -12.8, "asymmetry": 0.66, "isotope": "17O", "quadrupole_coupling_size_MHz": 7.93, "highest_NQR_line_MHz": 2.22}, "O2": {"Vzz_1e21_V_per_m2": 16.4, "asymmetry": 0.52, "isotope": "17O", "quadrupole_coupling_size_MHz": 10.2, "highest_NQR_line_MHz": 2.92}, "O3": {"Vzz_1e21_V_per_m2": -20.2, "asymmetry": 0.85, "isotope": "17O", "quadrupole_coupling_size_MHz": 12.5, "highest_NQR_line_MHz": 3.39}, "N": {"Vzz_1e21_V_per_m2": -8.83, "asymmetry": 0.27, "isotope": "14N", "quadrupole_coupling_size_MHz": 4.36, "highest_NQR_line_MHz": 3.57}, "Br": {"Vzz_1e21_V_per_m2": 77.1, "asymmetry": 0.1, "Vzz_axis": "towards a neighbouring C", "isotope": "79Br", "quadrupole_coupling_size_MHz": 576, "highest_NQR_line_MHz": 288}, "F1": {"Vzz_1e21_V_per_m2": 28.4, "asymmetry": 0.15}, "F2": {"Vzz_1e21_V_per_m2": 28.1, "asymmetry": 0.15}}}, "structure": {"cell": {"a": 5.047, "b": 9.771, "c": 15.426, "beta": 95.67}, "sites": [["C", "2a", 0.0184, 0, 0.1106], ["C", "2a", 0.0259, 0.3605, 0.8848], ["C", "2a", 0.0254, 0.3563, 0.4284], ["C", "2a", 0.1287, 0.8484, 0.492], ["C", "2a", 0.1317, 0.8913, 0.7249], ["C", "2a", 0.0954, 0.5901, 0.835], ["C", "2a", 0.1833, 0.3062, 0.8238], ["C", "2a", 0.1782, 0.2244, 0.4172], ["C", "2a", 0.1994, 0.4839, 0.4338], ["C", "2a", 0.2589, 0.5386, 0.7752], ["C", "2a", 0.3011, 0.3986, 0.77], ["C", "2a", 0.3592, 0.9514, 0.8673], ["C", "2a", 0.4141, 0.104, 0.8699], ["C", "2a", 0.4366, 0.3755, 0.0716], ["H", "2a", 0.0092, 0.334, 0.5664], ["H", "2a", 0.0395, 0.1391, 0.4056], ["H", "2a", 0.0538, 0.6985, 0.839], ["H", "2a", 0.0725, 0.5742, 0.4249], ["H", "2a", 0.1596, 0.9349, 0.8869], ["H", "2a", 0.2398, 0.9427, 0.485], ["H", "2a", 0.2685, 0.7632, 0.498], ["H", "2a", 0.236, 0.3937, 0.0898], ["H", "2a", 0.3018, 0.2314, 0.3633], ["H", "2a", 0.306, 0.2032, 0.477], ["H", "2a", 0.3076, 0.4892, 0.4987], ["H", "2a", 0.3425, 0.4847, 0.3856], ["H", "2a", 0.3524, 0.608, 0.7327], ["H", "2a", 0.4186, 0.1432, 0.9364], ["H", "2a", 0.3959, 0.6262, 0.156], ["H", "2a", 0.4472, 0.4093, 0.0047], ["H", "2a", 0.4743, 0.2656, 0.0752], ["H", "2a", 0.5352, 0.9012, 0.7525], ["O", "2a", 0.0931, 0.3962, 0.2516], ["O", "2a", 0.1895, 0.8698, 0.6427], ["O", "2a", 0.2006, 0.1689, 0.8156], ["N", "2a", 0.3583, 0.9008, 0.7788], ["Br", "2a", 0.4807, 0.8282, 0.3126], ["F", "2a", 0.0837, 0.7767, 0.0602], ["F", "2a", 0.1744, 0.0457, 0.0511]], "relaxed_in": "r²SCAN+rVV10", "starting_structure": "a measured one from the Crystallography Open Database"}, "ground_state": {"method": "r²SCAN+rVV10", "program": "dft", "energy_above_hull_meV_per_atom": 236, "magnetic_order": "none"}, "notes_on_the_results": {"notes": ["Among the atoms of Br, Vzz lies along 2 different directions.", "By Löwdin's projections, Br's p orbital along the axis of Vzz holds 1.18 electrons, and the two across it 1.94 each on average. These counts move charge from anions to cations, so they compare only between sites with like neighbours, and to about 0.03 electron. In our tests such counts followed large changes of a gradient, but not always those of about 10%.", "Where the asymmetry is near 1, Vzz's sign and axis say little."]}, "run_times": {"this_property": ["r²SCAN+rVV10 single point with electric field gradients (78 atoms, 48 k-points): 25 s on 16 vCPUs (Intel Xeon).", "r²SCAN+rVV10 single point (78 atoms, 48 k-points): 61 s on 16 vCPUs (Intel Xeon).", "Together these used 23 vCPU-minutes."]}}